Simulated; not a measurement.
{"formula": "Ra2AmF8", "space_group": "C2/m", "property": "magnetic ground state among collinear orders", "method": {"name": "r²SCAN", "program": "dft", "known_error": "On compounds of Ce, Yb and the actinides in our tests, it told rightly whether a magnet has a net moment or is an antiferromagnet in 29 of 41, and gave moments to 30 of 43 that have no magnetic order."}, "notes": ["The moments are spins alone, and a site's is that within a sphere whose radius is about 0.4 of its atom's shortest bond.", "The values with spin–orbit coupling rest on a further run, with no atom moved and the spins started along c. All the others leave it out.", "Nearly all the compounds of Am and Ra from which the hull is built are copies of like elements' compounds, so a missing competing phase is likelier than usual.", "A partly filled 5f shell has several states in r²SCAN, and a calculation can end in one that is up to 0.1 eV per atom above the lowest, with another gap and another ranking of the magnetic orders. In our tests against measurement, r²SCAN bound trivalent americium too weakly, by about 0.8 eV for each Am atom, and tetravalent by 0.4. So it can make americium divalent where it really isn't.", "The moments on americium are the spins alone, without the orbital moment, which opposes the spin and is usually as large or larger. The real moments on americium, and their order, may be quite different, or they may vanish.", "r²SCAN puts the filled 5f levels of americium too high and the empty ones too low, so the real gap may be much wider than r²SCAN's, as it was by 1.5 to 2 eV in our tests of three dioxides.", "With spin–orbit coupling a gap in r²SCAN is usually too narrow, so it needn't be nearer the real one than the gap without."], "caution": "Some of these results are doubtful; see the notes after them.", "structure": {"cell": {"a": 15.812, "b": 4.321, "c": 5.686, "beta": 110.17}, "sites": [["Ra", "4i", 0.3293, 0, 0.324], ["Am", "2a", 0, 0, 0], ["F", "4i", 0.0951, 0, 0.3723], ["F", "4i", 0.1208, 0, 0.9114], ["F", "4i", 0.2797, 0, 0.756], ["F", "4i", 0.4928, 0, 0.2068]], "relaxed_in": "r²SCAN", "starting_structure": "a guess, made by putting other elements into another crystal's structure, with its cell estimated from like compounds, by learned potentials and a fit to DFT's volumes"}, "values": {"magnetic_order": "ferromagnetic", "kind_of_order_is_decided_in_this_method": false, "net_moment_μB_per_formula_unit": 5.0, "magnetisation_T": 0.32, "site_moments_μB": {"Am": 4.53}, "with_spin_orbit": {"sizes_of_spin_moments_μB": {"Am": 4.34}, "net_spin_moment_μB_per_formula_unit": 4.84}, "without_it_on_the_same_k_points": {"sizes_of_spin_moments_μB": {"Am": 4.53}, "net_spin_moment_μB_per_formula_unit": 5.0}, "list_of_orders": [{"order": "spins opposed in none of the Am–Am pairs at 4.32 Å, none at 5.69 Å and all at 8.20 Å", "energy_meV_per_magnetic_atom": -0.1}, {"order": "parallel spins", "energy_meV_per_magnetic_atom": 0}, {"order": "spins opposed in none of the Am–Am pairs at 4.32 Å, all at 5.69 Å and all at 8.20 Å", "energy_meV_per_magnetic_atom": 0.0}, {"order": "spins opposed in none of the Am–Am pairs at 4.32 Å, all at 5.69 Å and none at 8.20 Å", "energy_meV_per_magnetic_atom": 0.0}, {"order": "spins opposed in all of the Am–Am pairs at 4.32 Å, all at 5.69 Å and half at 8.20 Å", "energy_meV_per_magnetic_atom": 0.1}]}, "ground_state": {"method": "r²SCAN", "program": "dft", "energy_above_hull_meV_per_atom": 0}, "notes_on_the_results": {"notes": ["By their coarse meshes of k-points, the list's energies can be several meV off.", "The lowest orders that were compared lie within 1 meV per magnetic atom of each other, so in this method the crystal would order only below about 10 K, if at all, unless other pairs of spins couple more strongly.", "The magnetic order is undecided, since the lowest states are too close to rank with confidence. One of them has opposed spins and no net moment, and the values are for another.", "This is the lowest state found from six collinear starts. The list's distances and energies, per Am, are from rougher runs with fewer k-points, on the structure relaxed from parallel spins. With the full k-points, and relaxed only where that promised a gain, the best other state lies within 0.1 meV per Am of it. In the rougher runs, an opposed order at +0.1 meV per Am has a gap in r²SCAN that is 0.15 eV wider than parallel spins'. The list leaves out further states, from +0.1 up."]}}